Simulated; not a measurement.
{"formula": "Rb3Co(NO3)Cl4", "space_group": "Pnma", "property": "band gap", "method": {"name": "HSE06, without phonons or spin–orbit coupling", "program": "dft", "known_error": "In our tests on 44 magnetic insulators of 3d metals, HSE06 missed the measured gap, mostly an edge of absorption, by 0.7 eV on average, and was usually too wide."}, "notes": ["The nitrate ion also absorbs light near 4.1 eV, by an excitation within the ion, which a band gap leaves out (in water at 303 nm: Holliman et al., 2017, Sci. Rep. 7, 11105).", "Excitations within a partly filled d shell can absorb light far below this gap.", "Coordinates of k are in the reciprocal axes of the conventional cell.", "The remaining notes are on the crystal's structure and ground state.", "r²SCAN+U can choose the wrong magnetic order, or give one to a crystal that really has none."], "caution": "The crystal's structure or ground state is in some doubt; see the notes after the results.", "values": {"band_gap_eV": 4.83, "gap_type": "direct", "valence_top_at": "zone-boundary point k = (0, 0.5, 0)", "conduction_bottom_at": "zone-boundary point k = (0, 0.5, 0)", "least_direct_gap_eV": 4.83, "sizes_of_the_largest_moments_within_atomic_spheres_μB": {"Co": 2.59}}, "structure": {"cell": {"a": 9.376, "b": 10.111, "c": 12.509}, "sites": [["Rb", "4c", 0.0842, 0.25, 0.0336], ["Rb", "8d", 0.1194, 0.5051, 0.3197], ["Co", "4c", 0.1787, 0.25, 0.5905], ["N", "4c", 0.3405, 0.25, 0.2732], ["Cl", "4c", 0.1232, 0.25, 0.7689], ["Cl", "4c", 0.4708, 0.25, 0.005], ["Cl", "8d", 0.197, 0.563, 0.0536], ["O", "4c", 0.2147, 0.25, 0.239], ["O", "8d", 0.0981, 0.6425, 0.7916]], "relaxed_in": "r²SCAN+U (U = 2.3 eV on Co)", "starting_structure": "a measured one from the Crystallography Open Database"}, "ground_state": {"method": "r²SCAN+U", "program": "dft", "energy_above_hull_meV_per_atom": 0, "band_gap_eV": 3.53, "magnetic_order": "antiferromagnetic", "kind_of_order_is_decided_in_this_method": false}, "notes_on_the_results": {"notes": ["The valence bands are as high at Γ, to within 0.01 eV.", "The remaining notes are on the crystal's structure and ground state.", "The magnetic order is undecided, since the lowest states are too close to rank with confidence."]}, "run_times": {"this_property": ["HSE06 single point with band energies (48 atoms, 4 k-points, bands at 6 k-points, spin-polarised): 94 s on 32 vCPUs (AMD EPYC)."]}}